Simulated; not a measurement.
{"formula": "Tl2NbBr6", "space_group": "P2_1/c", "property": "relaxed structure and formation energy", "method": {"name": "r²SCAN+rVV10", "program": "our DFT code"}, "notes": ["The values with spin–orbit coupling rest on a further run, with no atom moved and the spins started along c. All the others leave it out. In our tests on six compounds, our DFT code and VASP differed by 0.01 eV per atom on average in the coupling's effect on the formation energy.", "The hull is built from a list of measured and predicted phases of these elements, in the same method. Most of those were relaxed by a learned potential and then loosely by DFT, which in a few left the potential's cell as it was.", "In our tests the cohesive energies of 22 transition metals missed by 0.4 eV per atom on average, and a compound carries its elements' errors in proportion.", "Without spin–orbit coupling, which lowers free atoms of Tl, Pb, Bi and Po, the cohesive energy is too high.", "A label such as Br1 counts that element's sites, in the structure's order.", "Our list of phases has no other structure of this formula, so none was compared.", "Without a U, the gap in r²SCAN+rVV10 of a compound with moments on an open d shell can be several times too narrow.", "r²SCAN+rVV10 can choose the wrong magnetic order, or give one to a crystal that really has none."], "structure": {"cell": {"a": 7.153, "b": 7.178, "c": 12.821, "beta": 122.63}, "sites": [["Tl", "4e", 0.2724, 0.0453, 0.7569], ["Nb", "2a", 0, 0, 0], ["Br", "4e", 0.1943, -0.0054, 0.2397], ["Br", "4e", 0.2142, 0.7085, 0.0142], ["Br", "4e", 0.3169, 0.2041, 0.0212]], "relaxed_in": "r²SCAN+rVV10", "before_relaxation": {"source": "a calculated one from the Alexandria database", "space_group": "P2_1/c", "cell": {"a": 7.502, "b": 8.083, "c": 12.706, "beta": 124.92}, "sites": [["Tl", "4e", 0.2739, 0.0839, 0.7535], ["Nb", "2a", 0, 0, 0], ["Br", "4e", 0.1615, 0.0144, 0.243], ["Br", "4e", 0.2179, 0.7303, 0.0391], ["Br", "4e", 0.3244, 0.1774, 0.0399]]}}, "values": {"formation_energy_eV_per_atom": -1.039, "energy_above_hull_meV_per_atom": 0, "cohesive_energy_eV_per_atom": 3.3, "band_gap_eV": 0.2, "gap_is_direct": false, "least_direct_gap_eV": 0.41, "density_g_per_cm3": 5.88, "volume_Å3_per_atom": 30.8, "magnetic_order": "ferromagnetic", "kind_of_order_is_decided_in_this_method": true, "net_moment_μB_per_formula_unit": 1.0, "formation_energy_with_spin_orbit_eV_per_atom": -0.997, "band_gap_with_spin_orbit_eV": 0.2, "dimensions_of_bonding": 3, "is_polar": false, "nearest_neighbours_Å": {"Nb–Br": 2.54, "Tl–Br": 3.3}, "neighbours": {"Tl": "10 Br at 3.30 to 3.90 Å [1 more Br at 4.29 Å]", "Nb": "6 Br (2 at 2.54, 2 at 2.59 and 2 at 2.60 Å) [NbBr₆ octahedron]", "Br1": "1 Nb at 2.60 Å and 4 Tl (2 at 3.34 to 3.37 and 2 at 3.80 to 3.90 Å)", "Br2": "1 Nb at 2.54 Å and 3 Tl (1 at 3.43, 1 at 3.54 and 1 at 3.69 Å)", "Br3": "1 Nb at 2.59 Å and 3 Tl (1 at 3.30, 1 at 3.42 and 1 at 3.67 Å)"}, "lowest_mixture_of_other_formulas": [{"formula": "TlNbBr6", "space_group": "C2/c", "share_of_atoms": 0.508, "formation_energy_eV_per_atom": -1.011, "structure_is_from": "Alexandria"}, {"formula": "TlBr", "space_group": "Pm-3m", "share_of_atoms": 0.318, "formation_energy_eV_per_atom": -0.954, "structure_is_from": "the Materials Project"}, {"formula": "Nb3Br8", "space_group": "R-3m", "share_of_atoms": 0.175, "formation_energy_eV_per_atom": -1.123, "structure_is_from": "the Materials Project"}], "energy_above_that_mixture_meV_per_atom": -26}, "notes_on_the_results": {"notes": ["DFT reaches this structure both by itself and after a learned potential has taken the relaxation's first steps. No distortion of lower symmetry was looked for, except any that an order of spins or orbitals brings, so the crystal may be unstable against one.", "Through its 10 Br, Tl shares faces with 2 Tl and 2 Nb, edges with 4 Tl and 2 Nb, and corners with 8 Tl. Through its 6 Br, Nb shares faces with 4 Tl, and edges with 4 Tl.", "The formation energy is relative to hcp Tl, bcc Nb and solid Br₂.", "The band gap is indirect, from a point near k = (0.5, 0.39, 0) to Γ. Both edges of the gap belong to the majority spin. The least direct gap within one spin lies at the zone-boundary point k = (0.5, 0, 0). Here k is in the reciprocal axes of the conventional cell.", "Spin–orbit coupling changes the gap by at most a third, and on average narrows the direct gaps by under a third of the least one, so the bands are taken not to be inverted by it."], "on_the_method": {"known_error": "On compounds with a large volume per atom in our tests, it missed measured formation enthalpies by 0.06 eV per atom and volumes by 1.7% on average. Its competing phases and elements may have used any of our builds. Put on one zero, their energies agreed within 0.13 meV per atom in nine of ten, but about one magnetic run in fifty ended in another state."}}, "run_times": {"relaxation_and_ground_state": ["The learned potential PET-MAD, first guess at the structure, which DFT may not use (18 atoms): 8 s on 4 vCPUs (AMD EPYC).", "Our DFT code, r²SCAN+rVV10 single point, 22 runs: from 5 s (18 atoms, 36 k-points, light settings) to 81 s (36 atoms, 18 k-points, spin-polarised, light settings) on 16 vCPUs (Intel Xeon), summing to 11 min.", "Our DFT code, r²SCAN+rVV10 relaxation, 7 runs (spin-polarised): from 13 s (18 atoms, 24 k-points, 2 steps) to 4.0 min (36 atoms, 48 k-points, 6 steps) on 16 vCPUs, summing to 8.2 min.", "Our DFT code, r²SCAN+rVV10 single point with band energies, 4 runs (18 atoms, spin-polarised): from 28 s (24 k-points, bands at 17 k-points) to 75 s (96 k-points, bands at 93 k-points) on 16 vCPUs (Intel Xeon), summing to 3.7 min.", "Our DFT code, r²SCAN+rVV10+SOC single point with band energies, 2 runs (18 atoms, 24 k-points): 45 s (with a search for the band edges over many further k-points) and 1.8 min (bands at 17 k-points) on 16 vCPUs (Intel Xeon).", "Together these used 6.7 vCPU-hours."]}}